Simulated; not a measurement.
{"formula": "ScFeOs", "space_group": "Imma", "property": "Bader charges", "method": {"name": "r²SCAN, with Bader's analysis of the density", "program": "our DFT code", "known_error": "In our tests on over 100 crystals, our DFT code's and VASP's mean charges of an element differed by 0.01 e in the median, and by about 0.3 e at most, in perchlorates, where our DFT code's match a calculation with all the electrons."}, "notes": ["A Bader charge is not an oxidation state: in a salt it's usually smaller, and in an alloy it also counts how the atoms share the space.", "Our own script averages the atoms' charges, and gives any maximum of the density on a bond between two like atoms of a non-metal or metalloid to those atoms.", "Electrons between the atoms, as in an electride, count as an atom's unless the density has a maximum there.", "The values leave out spin–orbit coupling.", "The remaining notes are on the crystal's structure and ground state.", "r²SCAN can give a metal moments that are too large, or that the real one lacks, and can choose the wrong order."], "values": {"mean_charges_e": {"Sc": 1.56, "Fe": -0.11, "Os": -1.45}, "mean_basin_volumes_Å3": {"Sc": 10.7, "Fe": 14.0, "Os": 22.4}}, "structure": {"cell": {"a": 5.046, "b": 5.122, "c": 7.284}, "sites": [["Sc", "4e", 0, 0.25, 0.6272], ["Fe", "4c", 0.25, 0.25, 0.25], ["Os", "4a", 0, 0, 0]], "relaxed_in": "r²SCAN", "starting_structure": "a calculated one from the Alexandria database"}, "ground_state": {"method": "r²SCAN", "program": "our DFT code", "energy_above_hull_meV_per_atom": 0, "magnetic_order": "ferromagnetic"}, "run_times": {"this_property": ["Our DFT code, r²SCAN single point with Bader charges (6 atoms, 10×10×10 k-mesh, spin-polarised): 2.1 min on 4 vCPUs (Intel Xeon)."]}}